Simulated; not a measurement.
{"material": "Tl on GaAs(001)", "family": "semiconductors under one contact", "design": {"semiconductor": "GaAs", "face": "(001)", "contact": "Tl"}, "name": "Tl on GaAs(001)", "semiconductor": "GaAs", "semiconductor_face": "(001)", "contact": "Tl", "contact_structure": "hcp", "contact_space_group": "P6_3/mmc", "spin": "none, so any magnetic order is left out", "terminating_element": null, "segregated_element": null, "method": "Periodic cells of alternating semiconductor and contact, each with two interfaces and its own orientation of the contact, which takes the strain. The learned potential PET-MAD chose each cell's endings and arrangement. Our DFT code then relaxed all but the semiconductor's middle in r²SCAN (PAW, 480 eV). A barrier joins r²SCAN's Fermi level to the bulk's HSE06 band edges through the electrostatic potential in that middle, with spin–orbit coupling in the valence edge. It and the interface energy are means of the cell's two interfaces. The interface energy is against the bulk semiconductor and the strained contact, whose strain energy is the learned potential's, at the chemical potentials given, which are in the middle of any range that is left free, and against the pure element for any added atoms. That with no reservoir has each cell at the potentials that favour it least, of those that the two crystals allow. A relaxation has settled once its forces are under 0.12 eV/Å and the next step promises under 0.03 eV, or once they are under 0.35 eV/Å and two steps have gained under 0.03 eV.", "check_against_measurements": {"summary": "The calculated electron barriers were compared with 84 published values, for cleanly laid metals and a few silicides on 16 semiconductors, and their difference between two semiconductors under one contact was 0.42 eV off (root mean square), or 0.38 eV without two partly finished cases. Diamond, SiC, GaN and ZnO were then set aside, as their barriers had been 0.6 to 1.2 eV off in separate checks of changing the contact, and on the other eleven it was 0.30 eV off, against 0.58 eV for predicting none, with barriers that were 0.16 eV too low on average, and nearly 0.4 eV on ZnS, ZnTe and CdTe. The difference between two contacts on one III–V crystal was worse than predicting none, and so was that between two nitrides or other such compounds on Si or Ge. On Ge, counting a later comparison, six of the seven contacts that were calculated under 0.35 eV measure 0.49 to 0.60. The ordered alloys, InAs, GaSb, AlSb, AlP, BP, BAs, BeTe, CdSe, the polar faces of CdS, compound contacts on any of these but Si and Ge, hole barriers, interface energies and the effect of changing the face are unchecked.", "properties": {"electron barrier": {"bar": "missed, with an error in a change of 0.42 eV, against a bar of 0.40 and 1.50 for predicting no change, once two partly finished cases are counted", "least_change_taken_as_resolved": "0.45 eV"}}, "failed": {"a barrier's change between two contacts on one III–V crystal": "an error in a change of 0.22 eV, against a bar of 0.40 and 0.17 for predicting no change", "a barrier's change between two nitrides or other such compounds on Si or Ge": "an error in a change of 0.36 eV, against a bar of 0.40 and 0.26 for predicting no change"}}, "notes": ["arsenic's chemical potential is against its layers as r²SCAN relaxed them, which lie much further apart than in grey arsenic", "every interface is clean and at 0 K; the search lets the outer 3 to 4 Å of each crystal mix, which for a reactive metal can take up most or all of the contact, as that may be only 11 Å thick", "the search is short and can miss the lowest arrangement, and the barriers have no image lowering or band bending", "the k-mesh is shifted to leave out the zone's centre, so states at a band's very edge aren't sampled; a negative barrier means that the Fermi level lies in the band, and its size is rough", "VASP supplied the band edges' small steps from the k-mesh to the true extrema, and the spin–orbit shift"], "caution": "Some of these results are doubtful; see the notes after them.", "electron_barrier_eV": 0.82, "hole_barrier_eV": 0.4, "hse06_band_gap_eV": 1.23, "interface_energy_J_per_m2": 0.71, "interface_energy_with_no_reservoir_J_per_m2": 0.97, "values_are": "means over the cells", "cells_without_a_result": 0, "barrier_standard_error_eV": 0.08, "barrier_standard_error_is": "from the 0.14 eV by which such a contact's cells usually scatter", "chemical_potentials_against_the_elements_eV": {"Ga": -0.45, "As": -0.45, "Tl": 0.0}, "cells": [{"contact_face": "(10-10)", "contact_strains_percent": [7.0, 1.8], "area_angstrom2": 64.3, "formula": "As38Ga32Tl26", "electron_barrier_eV": 0.9, "hole_barrier_eV": 0.32, "interface_energy_J_per_m2": 0.69, "k_mesh": [6, 2, 1], "largest_force_eV_per_angstrom": 0.058, "relaxation_settled": true, "thickest_mixed_layer_angstrom": 0.0, "contact_atoms": 26, "contact_atoms_over_3.6_angstrom_from_the_semiconductors": 16, "structure_from_the_learned_potential": {"lattice_angstrom": [[4.01, 4.01, 0.0], [-8.019, 8.019, 0.0], [1.671, -1.83, 37.782]], "species": ["Tl", "Tl", "Tl", "Tl", "Tl", "Tl", "Tl", "Tl", "Tl", "Tl", "As", "As", "As", "As", "As", "Ga", "Ga", "Ga", "Ga", "As", "As", "As", "As", "Ga", "Ga", "Ga", "Ga", "As", "As", "As", "As", "Ga", "Ga", "Ga", "Ga", "As", "As", "As", "As", "Ga", "Ga", "Ga", "Ga", "As", "As", "As", "As", "Ga", "Ga", "Ga", "Ga", "As", "As", "As", "As", "Ga", "Ga", "Ga", "Ga", "As", "As", "As", "As", "Ga", "Ga", "Ga", "Ga", "As", "As", "As", "As", "Ga", "Ga", "Ga", "Ga", "As", "As", "As", "As", "As", "Tl", "Tl", "Tl", "Tl", "Tl", "Tl", "Tl", "Tl", "Tl", "Tl", "Tl", "Tl", "Tl", "Tl", "Tl", "Tl"], "cartesian_positions_angstrom": [[-2.142, 7.489, -16.6], [0.566, 5.135, -16.024], [-0.022, 1.662, -15.89], [-5.442, 6.829, -16.081], [-4.683, 10.211, -15.979], [-3.059, 4.394, -15.872], [-2.911, 7.957, -13.435], [-1.018, 4.034, -13.292], [-6.275, 7.999, -12.971], [2.336, 3.985, -12.987], [0.003, 8.02, -12.644], [0.001, 2.028, -11.472], [-4.002, 9.931, -11.501], [-4.003, 6.068, -11.352], [0.008, 5.978, -11.325], [-5.995, 10.022, -9.982], [-1.926, 2.001, -9.928], [-2.071, 10.006, -9.949], [-2.008, 6.019, -9.886], [2.019, 3.995, -8.525], [-6.024, 8.018, -8.538], [-1.996, 3.999, -8.5], [-2.012, 8.027, -8.495], [-8.013, 8.016, -7.101], [0.016, 4.003, -7.095], [-4.028, 8.021, -7.097], [-4.008, 4.009, -7.086], [0.002, 1.998, -5.671], [0.002, 6.008, -5.671], [-4.011, 6.016, -5.67], [-4.012, 10.024, -5.671], [-6.015, 6.015, -4.253], [2.005, 2.005, -4.253], [2.005, 6.015, -4.253], [-2.005, 6.015, -4.253], [-6.015, 8.019, -2.835], [2.005, 4.01, -2.835], [-2.005, 4.01, -2.835], [-2.005, 8.019, -2.835], [-4.01, 4.01, -1.418], [-4.01, 8.019, -1.418], [4.01, 4.01, -1.418], [0.0, 4.01, -1.418], [-4.01, 6.015, 0.0], [-4.01, 10.024, 0.0], [0.0, 2.005, 0.0], [0.0, 6.015, 0.0], [2.005, 6.015, 1.418], [-2.005, 6.015, 1.418], [-6.015, 6.015, 1.418], [2.005, 2.005, 1.418], [-2.005, 4.01, 2.835], [-2.005, 8.019, 2.835], [-6.015, 8.019, 2.835], [2.005, 4.01, 2.835], [4.01, 4.01, 4.253], [0.0, 4.01, 4.253], [0.0, 8.019, 4.253], [-4.01, 8.019, 4.253], [-0.007, 2.006, 5.669], [-0.003, 6.016, 5.67], [-4.008, 6.012, 5.671], [-4.008, 10.022, 5.669], [-6.017, 10.025, 7.086], [-2.004, 10.006, 7.096], [-2.01, 2.022, 7.097], [-2.006, 6.021, 7.1], [-6.004, 8.01, 8.494], [1.996, 4.017, 8.499], [-2.007, 8.009, 8.536], [-2.019, 4.025, 8.526], [-4.004, 12.024, 9.885], [-4.027, 7.956, 9.95], [-0.002, 4.096, 9.927], [-0.004, 8.038, 9.982], [-3.956, 10.029, 11.354], [-0.04, 2.014, 11.32], [-4.094, 6.02, 11.499], [0.034, 6.016, 11.476], [-6.019, 10.014, 12.636], [-2.026, 4.335, 12.983], [-2.021, 7.757, 12.965], [2.046, 4.983, 13.292], [-6.072, 7.106, 13.437], [2.268, 2.902, 15.857], [-3.913, 5.3, 15.975], [-3.309, 8.547, 16.057], [-0.417, 5.953, 15.895], [-0.981, 2.539, 16.051], [-6.682, 7.832, 16.588], [-2.328, 4.028, 18.671], [-4.924, 6.646, 19.054], [0.357, 1.519, 19.262], [-1.669, 7.402, 18.707], [-4.284, 9.988, 19.119], [1.246, 4.643, 18.538]]}, "structure_relaxed_in_r2scan": {"lattice_angstrom": [[4.01, 4.01, 0.0], [-8.019, 8.019, 0.0], [1.66, -2.116, 37.62]], "species": ["Tl", "Tl", "Tl", "Tl", "Tl", "Tl", "Tl", "Tl", "Tl", "Tl", "As", "As", "As", "As", "As", "Ga", "Ga", "Ga", "Ga", "As", "As", "As", "As", "Ga", "Ga", "Ga", "Ga", "As", "As", "As", "As", "Ga", "Ga", "Ga", "Ga", "As", "As", "As", "As", "Ga", "Ga", "Ga", "Ga", "As", "As", "As", "As", "Ga", "Ga", "Ga", "Ga", "As", "As", "As", "As", "Ga", "Ga", "Ga", "Ga", "As", "As", "As", "As", "Ga", "Ga", "Ga", "Ga", "As", "As", "As", "As", "Ga", "Ga", "Ga", "Ga", "As", "As", "As", "As", "As", "Tl", "Tl", "Tl", "Tl", "Tl", "Tl", "Tl", "Tl", "Tl", "Tl", "Tl", "Tl", "Tl", "Tl", "Tl", "Tl"], "cartesian_positions_angstrom": [[-2.04, 7.359, -16.68], [0.739, 5.209, -15.72], [0.026, 1.679, -15.84], [-5.558, 6.831, -16.112], [-4.715, 10.174, -15.986], [-3.176, 4.398, -15.774], [-2.96, 7.918, -13.433], [-0.993, 4.057, -13.262], [-6.307, 7.988, -12.944], [2.375, 3.954, -12.969], [-0.026, 8.015, -12.644], [0.001, 2.028, -11.462], [-4.012, 9.928, -11.488], [-4.001, 6.051, -11.341], [0.006, 5.98, -11.314], [-6.003, 10.015, -9.972], [-1.926, 2.004, -9.925], [-2.073, 9.998, -9.946], [-2.01, 6.018, -9.884], [2.016, 3.995, -8.52], [-6.03, 8.011, -8.531], [-1.995, 4.0, -8.491], [-2.014, 8.026, -8.486], [-8.018, 8.013, -7.094], [0.014, 4.001, -7.089], [-4.03, 8.02, -7.094], [-4.008, 4.007, -7.083], [0.002, 1.998, -5.671], [0.002, 6.008, -5.671], [-4.011, 6.016, -5.671], [-4.013, 10.022, -5.671], [-6.015, 6.015, -4.253], [2.005, 2.005, -4.253], [2.005, 6.015, -4.253], [-2.005, 6.015, -4.253], [-6.015, 8.019, -2.835], [2.005, 4.01, -2.835], [-2.005, 4.01, -2.835], [-2.005, 8.019, -2.835], [-4.01, 4.01, -1.418], [-4.01, 8.019, -1.418], [4.01, 4.01, -1.418], [0.0, 4.01, -1.418], [-4.01, 6.015, 0.0], [-4.01, 10.024, 0.0], [0.0, 2.005, 0.0], [0.0, 6.015, 0.0], [2.005, 6.015, 1.418], [-2.005, 6.015, 1.418], [-6.015, 6.015, 1.418], [2.005, 2.005, 1.418], [-2.005, 4.01, 2.835], [-2.005, 8.019, 2.835], [-6.015, 8.019, 2.835], [2.005, 4.01, 2.835], [4.01, 4.01, 4.253], [0.0, 4.01, 4.253], [0.0, 8.019, 4.253], [-4.01, 8.019, 4.253], [-0.006, 2.007, 5.672], [-0.006, 6.017, 5.673], [-4.013, 6.011, 5.672], [-4.009, 10.023, 5.673], [-6.018, 10.026, 7.087], [-2.005, 10.005, 7.096], [-2.013, 2.019, 7.092], [-2.011, 6.015, 7.096], [-6.008, 8.01, 8.492], [1.996, 4.02, 8.496], [-2.013, 8.005, 8.534], [-2.017, 4.02, 8.525], [-4.007, 12.023, 9.893], [-4.034, 7.952, 9.951], [0.001, 4.089, 9.932], [-0.008, 8.026, 9.975], [-3.969, 10.033, 11.355], [-0.037, 2.009, 11.323], [-4.102, 6.01, 11.488], [0.026, 6.016, 11.47], [-6.022, 9.985, 12.65], [-2.057, 4.364, 12.968], [-2.04, 7.714, 12.956], [2.056, 5.028, 13.287], [-6.099, 7.057, 13.438], [2.225, 2.786, 15.771], [-3.969, 5.301, 15.942], [-3.351, 8.476, 16.099], [-0.457, 6.022, 15.862], [-0.966, 2.734, 15.837], [-6.879, 7.925, 16.674], [-2.259, 4.031, 18.535], [-4.938, 6.64, 18.898], [0.457, 1.805, 19.39], [-1.6, 7.308, 18.696], [-4.218, 10.023, 19.144], [1.616, 4.678, 18.281]]}}, {"contact_face": "(10-10)", "contact_strains_percent": [1.5, -3.4], "area_angstrom2": 96.5, "formula": "As54Ga48Tl43", "electron_barrier_eV": 0.78, "hole_barrier_eV": 0.44, "interface_energy_J_per_m2": 0.67, "k_mesh": [4, 4, 1], "largest_force_eV_per_angstrom": 0.064, "relaxation_settled": true, "thickest_mixed_layer_angstrom": 0.0, "contact_atoms": 43, "contact_atoms_over_3.6_angstrom_from_the_semiconductors": 30, "structure_from_the_learned_potential": {"lattice_angstrom": [[4.01, 8.019, 0.0], [-8.019, 8.019, 0.0], [4.064, -3.507, 38.432]], "species": ["Tl", "Tl", "Tl", "Tl", "Tl", "Tl", "Tl", "Tl", "Tl", "Tl", "Tl", "Tl", "Tl", "Tl", "Tl", "Tl", "Tl", "As", "As", "As", "As", "As", "As", "Ga", "Ga", "Ga", "Ga", "Ga", "Ga", "As", "As", "As", "As", "As", "As", "Ga", "Ga", "Ga", "Ga", "Ga", "Ga", "As", "As", "As", "As", "As", "As", "Ga", "Ga", "Ga", "Ga", "Ga", "Ga", "As", "As", "As", "As", "As", "As", "Ga", "Ga", "Ga", "Ga", "Ga", "Ga", "As", "As", "As", "As", "As", "As", "Ga", "Ga", "Ga", "Ga", "Ga", "Ga", "As", "As", "As", "As", "As", "As", "Ga", "Ga", "Ga", "Ga", "Ga", "Ga", "As", "As", "As", "As", "As", "As", "Ga", "Ga", "Ga", "Ga", "Ga", "Ga", "As", "As", "As", "As", "As", "As", "Ga", "Ga", "Ga", "Ga", "Ga", "Ga", "As", "As", "As", "As", "As", "As", "Tl", "Tl", "Tl", "Tl", "Tl", "Tl", "Tl", "Tl", "Tl", "Tl", "Tl", "Tl", "Tl", "Tl", "Tl", "Tl", "Tl", "Tl", "Tl", "Tl", "Tl", "Tl", "Tl", "Tl", "Tl", "Tl"], "cartesian_positions_angstrom": [[-4.472, 7.23, -16.854], [1.26, 4.167, -16.725], [-1.671, 2.822, -16.74], [-0.963, 9.513, -16.681], [-3.329, 13.48, -16.632], [1.682, 7.506, -16.499], [-7.242, 8.686, -15.749], [-1.512, 6.34, -15.881], [-3.969, 10.332, -15.853], [-0.256, 12.332, -14.966], [2.155, 5.974, -13.67], [1.826, 9.394, -13.533], [-6.385, 10.778, -13.398], [-5.102, 7.433, -13.248], [-1.54, 8.492, -13.155], [-1.222, 4.485, -13.201], [-2.994, 12.169, -13.013], [-4.009, 9.809, -11.525], [-0.013, 6.419, -11.471], [-3.994, 5.249, -11.393], [-3.948, 14.748, -11.359], [-0.01, 10.675, -11.338], [-0.024, 1.288, -11.31], [-1.975, 5.944, -9.984], [1.991, 6.136, -9.988], [-2.063, 10.077, -9.954], [-5.952, 9.898, -9.956], [-5.971, 5.994, -9.924], [1.977, 10.012, -9.891], [-6.013, 12.032, -8.656], [-2.018, 8.006, -8.584], [-2.076, 12.033, -8.485], [-1.922, 3.998, -8.493], [-5.938, 7.974, -8.458], [1.945, 8.034, -8.45], [-4.002, 4.007, -7.125], [0.066, 4.012, -7.101], [-4.073, 12.033, -7.102], [-8.013, 8.016, -7.102], [-0.059, 8.01, -7.078], [-3.953, 8.021, -7.063], [0.018, 2.004, -5.68], [0.003, 6.005, -5.668], [-0.011, 10.028, -5.681], [-3.998, 6.001, -5.675], [-4.014, 10.034, -5.669], [-4.023, 14.032, -5.676], [-6.015, 6.015, -4.253], [-6.015, 10.024, -4.253], [2.005, 6.015, -4.253], [-2.005, 2.005, -4.253], [-2.005, 6.015, -4.253], [-2.005, 10.024, -4.253], [-6.015, 8.019, -2.835], [2.005, 4.01, -2.835], [2.005, 8.019, -2.835], [-2.005, 4.01, -2.835], [-2.005, 8.019, -2.835], [-2.005, 12.029, -2.835], [-4.01, 4.01, -1.418], [-4.01, 8.019, -1.418], [-4.01, 12.029, -1.418], [0.0, 0.0, -1.418], [0.0, 4.01, -1.418], [0.0, 8.019, -1.418], [-4.01, 6.015, 0.0], [-4.01, 10.024, 0.0], [-4.01, 14.034, 0.0], [0.0, 2.005, 0.0], [0.0, 6.015, 0.0], [0.0, 10.024, 0.0], [-2.005, 2.005, 1.418], [-2.005, 6.015, 1.418], [-2.005, 10.024, 1.418], [-6.015, 6.015, 1.418], [-6.015, 10.024, 1.418], [2.005, 6.015, 1.418], [-2.005, 4.01, 2.835], [-2.005, 8.019, 2.835], [-2.005, 12.029, 2.835], [-6.015, 8.019, 2.835], [2.005, 4.01, 2.835], [2.005, 8.019, 2.835], [0.0, 0.0, 4.253], [0.0, 4.01, 4.253], [0.0, 8.019, 4.253], [-4.01, 4.01, 4.253], [-4.01, 8.019, 4.253], [-4.01, 12.029, 4.253], [-0.021, 2.021, 5.697], [0.017, 5.998, 5.697], [0.031, 10.007, 5.676], [-3.997, 6.014, 5.648], [-4.022, 10.023, 5.648], [-4.046, 14.05, 5.674], [-6.017, 6.088, 7.023], [-2.007, 9.949, 7.031], [-2.01, 5.928, 7.087], [-6.011, 10.118, 7.082], [2.0, 10.014, 7.178], [2.006, 6.036, 7.177], [-2.015, 12.031, 8.29], [-6.008, 8.115, 8.446], [-2.011, 7.921, 8.461], [-5.976, 12.053, 8.624], [2.006, 8.025, 8.649], [-2.061, 3.992, 8.632], [-4.017, 8.005, 9.865], [-3.818, 12.059, 9.893], [-0.22, 12.01, 9.898], [-0.088, 7.959, 9.997], [-7.92, 8.093, 9.985], [-0.007, 4.018, 10.039], [-3.329, 9.999, 11.313], [-4.722, 6.037, 11.339], [-0.728, 9.998, 11.374], [-3.316, 14.064, 11.375], [0.027, 2.016, 11.556], [0.025, 6.013, 11.562], [-2.29, 3.606, 12.685], [-5.783, 12.313, 12.734], [-5.666, 8.853, 13.029], [-2.276, 7.118, 13.028], [2.163, 7.91, 13.07], [-2.073, 11.996, 13.49], [-0.16, 3.903, 15.262], [0.502, 10.087, 15.557], [-5.871, 6.953, 15.673], [3.005, 5.557, 15.82], [-2.7, 8.82, 15.755], [-3.029, 5.38, 16.235], [-5.547, 10.345, 16.442], [-0.523, 0.735, 16.41], [0.024, 6.982, 16.509], [-2.2, 11.866, 16.831], [1.314, 4.716, 18.74], [-1.008, 9.526, 18.847], [-3.343, 14.232, 18.823], [-1.709, 3.124, 18.4], [-4.257, 7.836, 18.519], [-4.08, 10.96, 19.438], [1.822, 7.945, 19.339], [-0.323, 12.727, 19.467], [0.896, 1.396, 19.639], [-1.46, 6.338, 19.583]]}, "structure_relaxed_in_r2scan": {"lattice_angstrom": [[4.01, 8.019, 0.0], [-8.019, 8.019, 0.0], [4.014, -3.52, 38.332]], "species": ["Tl", "Tl", "Tl", "Tl", "Tl", "Tl", "Tl", "Tl", "Tl", "Tl", "Tl", "Tl", "Tl", "Tl", "Tl", "Tl", "Tl", "As", "As", "As", "As", "As", "As", "Ga", "Ga", "Ga", "Ga", "Ga", "Ga", "As", "As", "As", "As", "As", "As", "Ga", "Ga", "Ga", "Ga", "Ga", "Ga", "As", "As", "As", "As", "As", "As", "Ga", "Ga", "Ga", "Ga", "Ga", "Ga", "As", "As", "As", "As", "As", "As", "Ga", "Ga", "Ga", "Ga", "Ga", "Ga", "As", "As", "As", "As", "As", "As", "Ga", "Ga", "Ga", "Ga", "Ga", "Ga", "As", "As", "As", "As", "As", "As", "Ga", "Ga", "Ga", "Ga", "Ga", "Ga", "As", "As", "As", "As", "As", "As", "Ga", "Ga", "Ga", "Ga", "Ga", "Ga", "As", "As", "As", "As", "As", "As", "Ga", "Ga", "Ga", "Ga", "Ga", "Ga", "As", "As", "As", "As", "As", "As", "Tl", "Tl", "Tl", "Tl", "Tl", "Tl", "Tl", "Tl", "Tl", "Tl", "Tl", "Tl", "Tl", "Tl", "Tl", "Tl", "Tl", "Tl", "Tl", "Tl", "Tl", "Tl", "Tl", "Tl", "Tl", "Tl"], "cartesian_positions_angstrom": [[-4.462, 7.287, -16.814], [1.283, 4.153, -16.758], [-1.726, 2.816, -16.739], [-0.937, 9.388, -16.708], [-3.374, 13.535, -16.64], [1.715, 7.466, -16.42], [-7.272, 8.77, -15.814], [-1.482, 6.275, -15.852], [-3.88, 10.331, -15.791], [-0.348, 12.305, -15.167], [2.108, 5.955, -13.62], [1.834, 9.378, -13.541], [-6.286, 10.765, -13.424], [-5.108, 7.413, -13.258], [-1.535, 8.45, -13.139], [-1.229, 4.448, -13.184], [-2.952, 12.156, -12.958], [-4.013, 9.77, -11.491], [-0.034, 6.415, -11.441], [-3.986, 5.257, -11.355], [-3.948, 14.773, -11.349], [-0.009, 10.714, -11.327], [-0.018, 1.298, -11.31], [-1.983, 5.95, -9.956], [1.992, 6.147, -9.989], [-2.052, 10.078, -9.949], [-5.959, 9.901, -9.951], [-5.972, 5.997, -9.906], [1.987, 10.033, -9.894], [-6.014, 12.039, -8.649], [-2.02, 8.015, -8.562], [-2.083, 12.033, -8.471], [-1.924, 4.003, -8.47], [-5.949, 7.977, -8.443], [1.941, 8.046, -8.448], [-4.006, 4.007, -7.12], [0.075, 4.013, -7.096], [-4.083, 12.034, -7.097], [-8.021, 8.017, -7.098], [-0.061, 8.01, -7.072], [-3.958, 8.026, -7.056], [0.017, 2.006, -5.677], [0.004, 6.007, -5.663], [-0.011, 10.029, -5.676], [-4.0, 6.002, -5.672], [-4.016, 10.037, -5.663], [-4.026, 14.034, -5.673], [-6.015, 6.015, -4.253], [-6.015, 10.024, -4.253], [2.005, 6.015, -4.253], [-2.005, 2.005, -4.253], [-2.005, 6.015, -4.253], [-2.005, 10.024, -4.253], [-6.015, 8.019, -2.835], [2.005, 4.01, -2.835], [2.005, 8.019, -2.835], [-2.005, 4.01, -2.835], [-2.005, 8.019, -2.835], [-2.005, 12.029, -2.835], [-4.01, 4.01, -1.418], [-4.01, 8.019, -1.418], [-4.01, 12.029, -1.418], [0.0, 0.0, -1.418], [0.0, 4.01, -1.418], [0.0, 8.019, -1.418], [-4.01, 6.015, 0.0], [-4.01, 10.024, 0.0], [-4.01, 14.034, 0.0], [0.0, 2.005, 0.0], [0.0, 6.015, 0.0], [0.0, 10.024, 0.0], [-2.005, 2.005, 1.418], [-2.005, 6.015, 1.418], [-2.005, 10.024, 1.418], [-6.015, 6.015, 1.418], [-6.015, 10.024, 1.418], [2.005, 6.015, 1.418], [-2.005, 4.01, 2.835], [-2.005, 8.019, 2.835], [-2.005, 12.029, 2.835], [-6.015, 8.019, 2.835], [2.005, 4.01, 2.835], [2.005, 8.019, 2.835], [0.0, 0.0, 4.253], [0.0, 4.01, 4.253], [0.0, 8.019, 4.253], [-4.01, 4.01, 4.253], [-4.01, 8.019, 4.253], [-4.01, 12.029, 4.253], [-0.023, 2.022, 5.69], [0.019, 5.998, 5.69], [0.029, 10.008, 5.674], [-3.997, 6.015, 5.644], [-4.022, 10.024, 5.644], [-4.043, 14.052, 5.672], [-6.014, 6.095, 7.019], [-2.008, 9.942, 7.027], [-2.008, 5.92, 7.074], [-6.013, 10.121, 7.069], [1.999, 10.011, 7.167], [2.005, 6.035, 7.166], [-2.013, 12.032, 8.275], [-6.007, 8.123, 8.436], [-2.008, 7.913, 8.447], [-5.98, 12.054, 8.601], [2.003, 8.025, 8.629], [-2.06, 3.988, 8.61], [-4.012, 8.014, 9.85], [-3.824, 12.058, 9.869], [-0.212, 12.003, 9.88], [-0.09, 7.964, 9.984], [-7.923, 8.079, 9.967], [-0.009, 4.008, 10.018], [-3.31, 10.013, 11.268], [-4.736, 6.031, 11.29], [-0.739, 10.0, 11.34], [-3.305, 14.057, 11.335], [0.054, 2.009, 11.516], [-0.004, 6.005, 11.517], [-2.197, 3.602, 12.729], [-5.873, 12.273, 12.743], [-5.62, 8.857, 13.065], [-2.31, 7.048, 13.044], [2.173, 7.878, 13.056], [-2.03, 12.019, 13.485], [-0.197, 3.895, 15.486], [0.524, 10.08, 15.608], [-5.885, 6.932, 15.704], [3.035, 5.551, 15.752], [-2.695, 8.844, 15.7], [-3.027, 5.4, 16.402], [-5.568, 10.322, 16.52], [-0.549, 0.71, 16.538], [0.082, 6.996, 16.524], [-2.197, 11.862, 16.827], [1.324, 4.718, 18.704], [-0.977, 9.51, 18.759], [-3.367, 14.269, 18.777], [-1.772, 3.082, 18.496], [-4.252, 7.858, 18.515], [-4.058, 11.006, 19.42], [1.815, 7.936, 19.425], [-0.363, 12.724, 19.464], [0.961, 1.456, 19.61], [-1.45, 6.338, 19.548]]}}, {"contact_face": "(10-10)", "contact_strains_percent": [1.8, -3.7], "area_angstrom2": 96.5, "formula": "As48Ga43Tl45", "electron_barrier_eV": 0.79, "hole_barrier_eV": 0.44, "interface_energy_J_per_m2": 0.78, "k_mesh": [6, 2, 1], "largest_force_eV_per_angstrom": 0.05, "relaxation_settled": true, "thickest_mixed_layer_angstrom": 0.1, "contact_atoms": 45, "contact_atoms_over_3.6_angstrom_from_the_semiconductors": 29, "structure_from_the_learned_potential": {"lattice_angstrom": [[4.01, 4.01, 0.0], [-12.029, 12.029, 0.0], [-3.738, 3.677, 36.24]], "species": ["Tl", "Tl", "Tl", "Tl", "Tl", "Tl", "Tl", "Tl", "Tl", "Tl", "Tl", "Tl", "Tl", "Tl", "Tl", "Ga", "As", "As", "As", "As", "As", "As", "Ga", "Ga", "Ga", "Ga", "Ga", "Ga", "As", "As", "As", "As", "As", "As", "Ga", "Ga", "Ga", "Ga", "Ga", "Ga", "As", "As", "As", "As", "As", "As", "Ga", "Ga", "Ga", "Ga", "Ga", "Ga", "As", "As", "As", "As", "As", "As", "Ga", "Ga", "Ga", "Ga", "Ga", "Ga", "As", "As", "As", "As", "As", "As", "Ga", "Ga", "Ga", "Ga", "Ga", "Ga", "As", "As", "As", "As", "As", "As", "Ga", "Ga", "Ga", "Ga", "Ga", "Ga", "As", "As", "As", "As", "As", "As", "Ga", "Ga", "Ga", "Ga", "Ga", "Ga", "As", "As", "As", "As", "As", "As", "Tl", "Tl", "Tl", "Tl", "Tl", "Tl", "Tl", "Tl", "Tl", "Tl", "Tl", "Tl", "Tl", "Tl", "Tl", "Tl", "Tl", "Tl", "Tl", "Tl", "Tl", "Tl", "Tl", "Tl", "Tl", "Tl", "Tl", "Tl", "Tl", "Tl"], "cartesian_positions_angstrom": [[-7.169, 7.012, -14.355], [-4.909, 4.582, -13.857], [-9.726, 9.58, -14.081], [-2.248, 2.421, -13.794], [0.086, 0.107, -13.556], [-4.918, 8.952, -12.228], [-2.872, 6.477, -11.756], [-0.201, 4.389, -11.855], [-7.747, 11.527, -11.934], [2.172, 2.072, -11.537], [-8.275, 8.238, -11.358], [-6.082, 5.785, -10.593], [-3.649, 3.428, -10.725], [-6.674, 14.528, -10.47], [-1.014, 1.399, -10.359], [-6.15, 10.038, -9.805], [-6.028, 12.183, -8.582], [-1.98, 7.309, -8.534], [2.002, 3.297, -8.51], [-1.976, 4.704, -8.548], [-5.998, 7.913, -8.557], [-10.052, 12.71, -8.503], [0.0, 4.011, -7.125], [-3.978, 3.999, -7.125], [-3.992, 7.934, -7.113], [-8.026, 12.105, -7.112], [-4.014, 12.023, -7.127], [3.994, 4.01, -7.09], [-8.037, 10.049, -5.716], [-7.978, 14.062, -5.641], [-4.049, 5.969, -5.653], [-3.992, 9.991, -5.715], [-0.065, 2.013, -5.68], [0.065, 6.009, -5.685], [-6.015, 6.015, -4.253], [-6.015, 10.024, -4.253], [-2.005, 2.005, -4.253], [-2.005, 6.015, -4.253], [-10.024, 10.024, -4.253], [-10.024, 14.034, -4.253], [-6.015, 8.019, -2.835], [-6.015, 12.029, -2.835], [-2.005, 4.01, -2.835], [-2.005, 8.019, -2.835], [-10.024, 12.029, -2.835], [2.005, 4.01, -2.835], [-4.01, 4.01, -1.418], [-4.01, 8.019, -1.418], [0.0, 0.0, -1.418], [0.0, 4.01, -1.418], [-8.019, 8.019, -1.418], [-8.019, 12.029, -1.418], [-4.01, 6.015, 0.0], [-4.01, 10.024, 0.0], [0.0, 2.005, 0.0], [0.0, 6.015, 0.0], [-8.019, 10.024, 0.0], [-8.019, 14.034, 0.0], [-2.005, 2.005, 1.418], [-2.005, 6.015, 1.418], [-10.024, 10.024, 1.418], [2.005, 2.005, 1.418], [-6.015, 6.015, 1.418], [-6.015, 10.024, 1.418], [-2.005, 4.01, 2.835], [-2.005, 8.019, 2.835], [-10.024, 12.029, 2.835], [2.005, 4.01, 2.835], [-6.015, 8.019, 2.835], [-6.015, 12.029, 2.835], [0.0, 0.0, 4.253], [0.0, 4.01, 4.253], [-8.019, 8.019, 4.253], [-8.019, 12.029, 4.253], [-4.01, 4.01, 4.253], [-4.01, 8.019, 4.253], [0.01, 1.992, 5.685], [-0.029, 6.006, 5.677], [-7.996, 10.031, 5.677], [-8.034, 14.047, 5.684], [-3.987, 6.017, 5.653], [-4.036, 10.02, 5.652], [-2.007, 10.025, 6.997], [-10.014, 10.083, 7.067], [1.987, 5.963, 7.069], [-6.001, 10.019, 7.14], [-2.023, 6.019, 7.142], [2.003, 2.01, 7.156], [-5.956, 12.102, 8.467], [-2.074, 3.939, 8.476], [-5.999, 7.924, 8.493], [-2.03, 8.113, 8.494], [-9.976, 12.027, 8.582], [1.948, 4.019, 8.584], [-0.004, 0.022, 9.966], [-7.884, 12.059, 9.965], [-0.048, 8.012, 9.935], [-7.985, 8.031, 9.927], [-0.141, 3.985, 9.972], [-4.015, 8.016, 9.944], [-0.741, 6.029, 11.373], [-7.292, 10.008, 11.372], [-4.679, 10.02, 11.353], [-3.356, 6.021, 11.376], [-7.854, 14.045, 11.485], [-0.16, 2.013, 11.502], [-9.992, 12.326, 12.804], [2.033, 3.741, 12.847], [-2.029, 10.013, 12.898], [-5.582, 12.81, 13.002], [-2.514, 3.222, 13.013], [-5.477, 9.22, 14.329], [-2.827, 6.999, 14.41], [-0.417, 4.778, 15.062], [-7.934, 11.383, 15.382], [1.65, 2.017, 15.714], [-7.19, 14.69, 15.934], [-2.044, 10.156, 16.223], [0.288, 8.02, 16.139], [-4.536, 12.101, 16.054], [2.548, 5.487, 16.3], [-3.989, 8.082, 17.89], [-6.459, 10.157, 18.071], [-8.992, 12.748, 18.426], [0.605, 3.401, 18.48], [-1.643, 5.839, 18.05], [-3.324, 11.187, 19.365], [-5.754, 13.48, 18.896], [3.84, 4.036, 19.071], [1.419, 6.657, 19.328], [-0.83, 9.021, 19.378], [-5.226, 9.119, 21.2], [-7.657, 11.331, 21.073], [1.808, 1.981, 21.347], [-0.6, 4.594, 21.317], [-2.784, 6.963, 21.141]]}, "structure_relaxed_in_r2scan": {"lattice_angstrom": [[4.01, 4.01, 0.0], [-12.029, 12.029, 0.0], [-3.761, 3.48, 36.571]], "species": ["Tl", "Tl", "Tl", "Tl", "Tl", "Tl", "Tl", "Tl", "Tl", "Tl", "Tl", "Tl", "Tl", "Tl", "Tl", "Ga", "As", "As", "As", "As", "As", "As", "Ga", "Ga", "Ga", "Ga", "Ga", "Ga", "As", "As", "As", "As", "As", "As", "Ga", "Ga", "Ga", "Ga", "Ga", "Ga", "As", "As", "As", "As", "As", "As", "Ga", "Ga", "Ga", "Ga", "Ga", "Ga", "As", "As", "As", "As", "As", "As", "Ga", "Ga", "Ga", "Ga", "Ga", "Ga", "As", "As", "As", "As", "As", "As", "Ga", "Ga", "Ga", "Ga", "Ga", "Ga", "As", "As", "As", "As", "As", "As", "Ga", "Ga", "Ga", "Ga", "Ga", "Ga", "As", "As", "As", "As", "As", "As", "Ga", "Ga", "Ga", "Ga", "Ga", "Ga", "As", "As", "As", "As", "As", "As", "Tl", "Tl", "Tl", "Tl", "Tl", "Tl", "Tl", "Tl", "Tl", "Tl", "Tl", "Tl", "Tl", "Tl", "Tl", "Tl", "Tl", "Tl", "Tl", "Tl", "Tl", "Tl", "Tl", "Tl", "Tl", "Tl", "Tl", "Tl", "Tl", "Tl"], "cartesian_positions_angstrom": [[-7.247, 6.8, -14.905], [-5.188, 4.477, -13.671], [-9.726, 9.646, -14.39], [-2.309, 2.698, -13.708], [0.207, 0.6, -13.236], [-4.765, 8.686, -12.428], [-2.876, 6.027, -11.74], [0.024, 4.304, -12.172], [-7.894, 11.587, -11.836], [2.437, 2.455, -11.348], [-8.166, 8.166, -11.813], [-6.314, 5.67, -10.464], [-3.802, 3.084, -10.481], [-6.458, 14.364, -10.429], [-0.821, 1.774, -9.924], [-6.107, 10.03, -9.976], [-6.024, 12.128, -8.586], [-2.002, 7.349, -8.444], [2.01, 3.313, -8.434], [-2.018, 4.75, -8.549], [-6.002, 7.934, -8.613], [-10.066, 12.747, -8.47], [-0.041, 4.019, -7.116], [-3.985, 4.014, -7.086], [-4.04, 7.96, -7.092], [-8.019, 12.103, -7.118], [-4.002, 12.035, -7.155], [4.015, 4.022, -7.04], [-8.035, 10.047, -5.714], [-7.979, 14.054, -5.63], [-4.05, 5.99, -5.636], [-3.998, 10.017, -5.706], [-0.063, 2.032, -5.653], [0.062, 6.01, -5.67], [-6.015, 6.015, -4.253], [-6.015, 10.024, -4.253], [-2.005, 2.005, -4.253], [-2.005, 6.015, -4.253], [-10.024, 10.024, -4.253], [-10.024, 14.034, -4.253], [-6.015, 8.019, -2.835], [-6.015, 12.029, -2.835], [-2.005, 4.01, -2.835], [-2.005, 8.019, -2.835], [-10.024, 12.029, -2.835], [2.005, 4.01, -2.835], [-4.01, 4.01, -1.418], [-4.01, 8.019, -1.418], [0.0, 0.0, -1.418], [0.0, 4.01, -1.418], [-8.019, 8.019, -1.418], [-8.019, 12.029, -1.418], [-4.01, 6.015, 0.0], [-4.01, 10.024, 0.0], [0.0, 2.005, 0.0], [0.0, 6.015, 0.0], [-8.019, 10.024, 0.0], [-8.019, 14.034, 0.0], [-2.005, 2.005, 1.418], [-2.005, 6.015, 1.418], [-10.024, 10.024, 1.418], [2.005, 2.005, 1.418], [-6.015, 6.015, 1.418], [-6.015, 10.024, 1.418], [-2.005, 4.01, 2.835], [-2.005, 8.019, 2.835], [-10.024, 12.029, 2.835], [2.005, 4.01, 2.835], [-6.015, 8.019, 2.835], [-6.015, 12.029, 2.835], [0.0, 0.0, 4.253], [0.0, 4.01, 4.253], [-8.019, 8.019, 4.253], [-8.019, 12.029, 4.253], [-4.01, 4.01, 4.253], [-4.01, 8.019, 4.253], [0.021, 1.993, 5.68], [-0.018, 6.006, 5.67], [-7.992, 10.033, 5.669], [-8.035, 14.05, 5.676], [-3.977, 6.016, 5.646], [-4.032, 10.022, 5.642], [-2.001, 10.021, 6.971], [-10.014, 10.102, 7.043], [2.0, 5.954, 7.054], [-5.995, 10.029, 7.12], [-2.009, 6.014, 7.126], [2.011, 2.017, 7.151], [-5.953, 12.12, 8.427], [-2.047, 3.933, 8.446], [-5.976, 7.928, 8.448], [-2.014, 8.111, 8.46], [-9.974, 12.031, 8.563], [1.97, 4.028, 8.573], [0.012, 0.038, 9.973], [-7.881, 12.089, 9.927], [-0.025, 8.022, 9.892], [-7.968, 8.056, 9.86], [-0.117, 3.989, 9.949], [-3.996, 8.004, 9.908], [-0.735, 6.042, 11.308], [-7.26, 10.016, 11.285], [-4.678, 10.056, 11.241], [-3.304, 6.006, 11.335], [-7.862, 14.059, 11.442], [-0.119, 2.027, 11.475], [-9.994, 12.379, 12.877], [2.094, 3.736, 12.951], [-2.014, 10.049, 12.889], [-5.623, 12.875, 13.001], [-2.505, 3.194, 12.996], [-5.691, 9.247, 13.975], [-2.658, 7.175, 14.27], [-0.507, 4.754, 15.029], [-8.172, 11.141, 15.63], [1.311, 1.98, 16.117], [-7.487, 14.592, 15.861], [-1.679, 10.812, 16.152], [0.197, 8.308, 16.251], [-4.668, 11.624, 15.923], [2.155, 5.668, 16.632], [-3.383, 8.503, 17.709], [-6.438, 9.63, 17.997], [-9.106, 12.544, 18.672], [0.387, 3.406, 18.992], [-1.502, 5.904, 18.022], [-3.494, 11.114, 19.65], [-5.892, 13.18, 18.587], [3.643, 3.926, 19.048], [1.143, 6.953, 19.762], [-0.585, 9.683, 19.593], [-5.095, 8.861, 21.25], [-7.679, 10.731, 21.113], [1.736, 1.694, 21.65], [-0.612, 4.574, 21.906], [-2.233, 7.189, 21.208]]}}], "notes_on_the_results": {"notes": ["in cells 1, 2 and 3 the two interfaces together are rich in the semiconductor's anions, as the search could choose among a face's endings and add atoms; a real contact with fewer to draw on could have another barrier", "the search could add or remove atoms at the chemical potentials given, as if from a reservoir, and the interface energy includes what that gained; had the two crystals been their only source, with pure elements left over, the same cells would give 0.97 J/m², or less if those elements reacted in turn", "in cells 1 and 3 the thin contact has sheared, changed its structure or lost its order, as most atoms in its middle have left its crystal's sites, and the interface energy includes what that gained", "the calculated gap is 0.2 to 0.4 eV narrower than the measured one"]}, "run_times": ["structure search with the learned potential PET-MAD, 3 runs (96 to 145 atoms): 343 to 674 s each on 16 vCPUs (AMD EPYC, Intel Xeon).", "r²SCAN relaxation in our DFT code, 3 runs (96 to 145 atoms): 219 to 752 s each on 16 vCPUs (AMD EPYC, Intel Xeon).", "r²SCAN single point in our DFT code (96 atoms): 265 s on 16 vCPUs (AMD EPYC).", "r²SCAN single point in our DFT code, 2 runs (136 to 145 atoms): 264 to 330 s each on 60 vCPUs (AMD EPYC)."]}